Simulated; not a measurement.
{"formula": "Y3SnSe2", "space_group": "Immm", "property": "relaxed structure and formation energy", "method": {"name": "r²SCAN+rVV10", "program": "dft"}, "notes": ["A learned potential took the relaxation's first steps, and DFT finished it. No distortion of lower symmetry was looked for, except any that an order of spins or orbitals brings, so the crystal may be unstable against one.", "The values with spin–orbit coupling rest on a further run, with no atom moved. All the others leave it out.", "The hull is built from a list of measured and predicted phases of these elements, in the same method. Most of those were relaxed by a learned potential and then loosely by DFT, which in a few left the potential's cell as it was.", "In our tests the cohesive energies of 22 transition metals missed by 0.4 eV per atom on average, and a compound carries its elements' errors in proportion.", "The states at the Fermi level are averaged over about 0.1 eV.", "A label such as Y1 counts that element's sites, in the structure's order.", "The formation energy is relative to hcp Y (ferromagnetic in r²SCAN+rVV10, unlike the real metal; the moments lower that metal by about 40 meV per Y atom), grey Sn and trigonal Se."], "structure": {"cell": {"a": 4.195, "b": 5.914, "c": 12.518}, "sites": [["Y", "2a", 0, 0, 0], ["Y", "4i", 0, 0, 0.33], ["Sn", "2d", 0.5, 0, 0.5], ["Se", "4j", 0.5, 0, 0.1659]], "relaxed_in": "r²SCAN+rVV10", "before_relaxation": {"source": "a calculated one from the Alexandria database", "space_group": "Immm", "cell": {"a": 4.213, "b": 5.961, "c": 12.582}, "sites": [["Y", "2a", 0, 0, 0], ["Y", "4i", 0, 0, 0.3288], ["Sn", "2d", 0.5, 0, 0.5], ["Se", "4j", 0.5, 0, 0.1655]]}}, "values": {"formation_energy_eV_per_atom": -1.707, "energy_above_hull_meV_per_atom": 0, "cohesive_energy_eV_per_atom": 5.36, "band_gap_eV": 0.0, "states_at_fermi_level_per_eV_per_atom": 0.29, "unenhanced_sommerfeld_coefficient_mJ_per_K2_per_mol_of_atoms": 0.69, "density_g_per_cm3": 5.81, "volume_Å3_per_atom": 25.88, "magnetic_order": "none", "formation_energy_with_spin_orbit_eV_per_atom": -1.708, "band_gap_with_spin_orbit_eV": 0.0, "states_at_fermi_level_with_spin_orbit_per_eV_per_atom": 0.3, "dimensions_of_bonding": 3, "is_polar": false, "nearest_neighbours_Å": {"Y–Se": 2.94, "Y–Sn": 2.96}, "neighbours": {"Y1": "4 Se at 2.95 Å and 2 Sn at 2.96 Å", "Y2": "4 Se (2 at 2.94 and 2 at 2.96 Å) and 2 Sn at 2.99 Å [YSe₄, with angles of 91 and 178°]", "Sn": "6 Y (2 at 2.96 and 4 at 2.99 Å) [octahedron]", "Se": "6 Y (2 at 2.94, 2 at 2.95 and 2 at 2.96 Å) [SeY₆ octahedron]"}, "lowest_mixture_of_other_formulas": [{"formula": "Y5Se6", "space_group": "C2/m", "share_of_atoms": 0.458, "formation_energy_eV_per_atom": -2.163, "structure_is_from": "Alexandria"}, {"formula": "Y5Sn3Se", "space_group": "P6_3/mcm", "share_of_atoms": 0.375, "formation_energy_eV_per_atom": -1.234, "structure_is_by_analogy": true}, {"formula": "Y2SnSe", "space_group": "I4_1/amd", "share_of_atoms": 0.167, "formation_energy_eV_per_atom": -1.503, "structure_is_from": "Alexandria"}], "energy_above_that_mixture_meV_per_atom": -3}, "notes_on_the_results": {"notes": ["Through its 4 Se, Y1 shares edges with 4 Y, and corners with 12 Y (Y–Se–Y 91 to 180°). Through its 4 Se, Y2 shares edges with 5 Y, and corners with 10 Y (Y–Se–Y 91 to 180°). That count leaves out Sn.", "Another structure of this formula, one from Alexandria in space group C2/c, lies 2 meV per atom below the crystal, which counts as a tie, and has nearly the same volume.", "No lower state came from starting with parallel spins."], "on_the_method": {"known_error": "On compounds with a large volume per atom in our tests, it missed measured formation enthalpies by 0.06 eV per atom and volumes by 1.7% on average. Its competing phases and elements may have used any of our builds. Put on one zero, their energies agreed within 0.13 meV per atom in nine of ten, but about one magnetic run in fifty ended in another state."}}, "run_times": {"relaxation_and_ground_state": ["The learned potential PET-MAD, first guess at the structure, which DFT may not use (6 atoms): 12 s on 4 vCPUs (AMD EPYC).", "r²SCAN+rVV10 single point, 5 runs (6 atoms): from 7 s (192 k-points, light settings) to 18 s (560 k-points) on 4 vCPUs (AMD EPYC), summing to 60 s.", "r²SCAN+rVV10 relaxation, 2 runs (6 atoms): 10 s (243 k-points, 5 steps) and 12 s (560 k-points, 4 steps) on 16 vCPUs (AMD EPYC).", "r²SCAN+rVV10 single point with band energies (6 atoms, 320 k-points, bands at 249 k-points): 10 s on 16 vCPUs (AMD EPYC).", "r²SCAN+rVV10 single point with density of states (6 atoms, 135 k-points, 1,080-point k-mesh for the density of states): 10 s on 16 vCPUs (AMD EPYC).", "r²SCAN+rVV10+SOC single point with density of states (6 atoms, 135 k-points, 1,080-point k-mesh for the density of states): 19 s on 16 vCPUs (AMD EPYC).", "Together these used 21 vCPU-minutes."]}}